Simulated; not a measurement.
{"step": "CH2NH* → CHNH* + H*", "face": "γ-TiAl(110)", "about": "Part of a network of reactions for the thermal atomic layer deposition of TiAl on itself. The slab was cut from the crystal at rev-vdW-DF2's lattice (a = 2.808, c = 4.064 Å), and is 8.4 Å thick, with its lowest 57% of atoms held and Al outermost. Its indices are those of the usual four-atom cell, whose a is √2 times that one. In rev-vdW-DF2 it had the lowest surface energy, by only 1 to 3%, of 8 endings of 5 low-index faces that aren't polar, each in its smallest cell, at chemical potentials midway between those of the film's equilibria with its two neighbouring solids. In rev-vdW-DF2's tests of this slab with Cl, CO and an adatom, a finer k-mesh than the energies' moved an energy of adsorption by up to 0.02 eV (1.3%), a wider cell (where the site was the same) by 0.02 eV (1.4%), and more held layers by 0.09 eV (6.0%), where the percentages are of those energies' mean size. The film is taken to be this form of the crystal, though it may grow in another, or be amorphous. The clean slab has no moment in rev-vdW-DF2, but r²SCAN+rVV10 has a magnetic state that is 5 meV an atom lower, which isn't used.", "method": "Plane-wave PAW DFT in our DFT code. rev-vdW-DF2 made the structures and vibrations, from starts that learned potentials proposed, and r²SCAN+rVV10, optB88-vdW and RPBE are single points on those structures. optB88-vdW is close kin to rev-vdW-DF2, so their agreement shows little, and RPBE has no dispersion, so it binds large fragments too weakly. A star marks what is adsorbed. Each fragment is alone in its cell on a clean face, where a film that grows is crowded and rough. Energies are electronic, with no zero-point energy unless they say so. The slab is Al48Ti36, with its lowest 48 atoms held, in a cell of 1.37 nm² by 25 Å, with a dipole correction. Its k-mesh is 2×2 shifted for structures and 3×3 for energies, which are extrapolated from a Gaussian smearing of 0.2 eV. Each energy had a search for lower electronic states. rev-vdW-DF2's also tested for a magnet, and the other methods have spin only where it found one. Wavenumbers are with the slab held still, so by the reduced mass the stretch of a bond to one of its atoms is too low, by up to about half where that atom is much the lighter. Reactants and products are each at their lowest found, and apart, from runs that aren't among those timed here. Free molecules and solids were relaxed in rev-vdW-DF2 too, in cells and meshes of their own, and each method has one cutoff for them and the slab. Atoms count as bonded within 1.22 times the sum of their covalent radii plus 0.1 Å, and hollows of different stacking aren't told apart.", "search": "The learned potential PET-MAD began 18 scans and 40 guesses with the bonds half made, and refined the lowest, which it also tried at 24 other places. Another learned potential climbed from 32 copies of the lowest tops. DFT tried 3 of the lowest paths, and a lower one may exist. Moves between sites and conformers are taken to be faster than the step. One calculator jumped between all these structures, which is the likely cause of any warning on its trajectory's energy.", "known_errors": ["Against 15 barriers of small molecules on Ru, Rh, Ir and NiAl, derived from measurements (three are those of functionals that match molecular beams, one of them RPBE), the mean absolute error was 0.41 eV (46% of the mean size) in rev-vdW-DF2, 0.50 (55%) in r²SCAN+rVV10, 0.35 (39%) in optB88-vdW and 0.16 (18%) in RPBE. On average rev-vdW-DF2 put the 7 from the gas 0.56 eV (77%) too low, the 5 splittings on the surface 0.29 eV (31%) too low and the 3 recombinations 0.28 eV (22%) too high. In rev-vdW-DF2, 29 differences between them of over 0.2 eV (0.87 on average) were 58% off, and 86% had the right sign. So rev-vdW-DF2 missed our pass mark (0.2 eV and 25%, with differences under 50% off and 85% right in sign). RPBE met it. Trends between faces are barely tested. No measured case had a halogen, a precursor or a large ligand, or was on Mo or a silicide.", "A random 162 steps were searched again on PET-MAD alone, about three times as hard and from another seed. In rev-vdW-DF2 its top was over 0.1 eV lower (about 14% of a typical barrier) in 24, and that much higher in 11. Only 10 of the lower ones were converged saddles that lead to the products, and those were at most 0.5 eV lower.", "As a test of the program alone, VASP made r²SCAN+rVV10 single points on the same structures for 1099 steps of smaller fragments without spin. Its barriers differed from our DFT code's by a mean 0.004 eV (0.6% of their mean size), and by at most 0.03."], "outcome": "The top is a saddle that was converged on DFT's forces, with a negative curvature along its mode. DFT relaxations from its two sides gave the structures before and after it. Those could stop at 0.05 eV/Å, so either may be a shelf and no true minimum.", "top_above_the_reactants_eV": {"rev-vdW-DF2": 0.32, "r²SCAN+rVV10": 0.36, "optB88-vdW": 0.29, "RPBE": 0.31, "range": "0.07 eV, 22% of their mean size (0.07 eV without RPBE)"}, "top_above_the_free_molecule_eV": {"rev-vdW-DF2": -1.32, "r²SCAN+rVV10": -1.4, "optB88-vdW": -1.31, "RPBE": -0.4, "range": "1.00 eV, 90% of their mean size (0.09 eV without RPBE)", "signs": "agree"}, "reaction_energy_eV": {"rev-vdW-DF2": -0.42, "r²SCAN+rVV10": -0.41, "optB88-vdW": -0.41, "RPBE": -0.28, "range": "0.14 eV, 37% of their mean size (0.01 eV without RPBE)", "signs": "agree"}, "rates": {"about": "By transition-state theory, at kT/h over the highest in free energy of the top and the two sides, with no tunnelling, diffusion or count of equivalent paths. Where two fragments meet, a constant is per site, and is to be multiplied by both coverages. The adsorbate's atoms vibrate harmonically on a rigid slab, with imaginary modes and those under 50 cm⁻¹ raised to that, which understates the entropy of what is loosely bound.", "°C": [200, 300, 400], "forward": {"rev-vdW-DF2_zero_point_change_to_the_top_eV": -0.12, "rev-vdW-DF2_prefactor_over_the_top_at_300_°C_per_s": "9.5e+12", "log10_rate_constant_per_s": {"rev-vdW-DF2": [10.8, 11.3, 11.6], "r²SCAN+rVV10": [10.3, 10.9, 11.2], "optB88-vdW": [11.1, 11.5, 11.7], "RPBE": [10.9, 11.3, 11.6], "range": [0.8, 0.6, 0.5], "range_without_RPBE": [0.8, 0.6, 0.5]}}, "backward": {"rev-vdW-DF2_zero_point_change_to_the_top_eV": 0.01, "rev-vdW-DF2_prefactor_over_the_top_at_300_°C_per_s": "1.1e+13", "log10_rate_constant_per_s": {"rev-vdW-DF2": [5.1, 6.5, 7.5], "r²SCAN+rVV10": [4.7, 6.2, 7.2], "optB88-vdW": [5.4, 6.8, 7.7], "RPBE": [6.6, 7.8, 8.6], "range": [1.9, 1.6, 1.4], "range_without_RPBE": [0.7, 0.6, 0.5]}}, "from_the_gas": {"about": "Of an ideal gas that is trapped at every collision, and then either leaves or takes this step, on 15 sites a nm².", "collisions_per_site_and_s_at_10_Pa": [15000.0, 14000.0, 13000.0], "log10_chance_per_collision": {"rev-vdW-DF2": [0.0, 0.0, 0.0], "r²SCAN+rVV10": [0.0, 0.0, 0.0], "optB88-vdW": [0.0, 0.0, 0.0], "RPBE": [-0.2, -0.8, -1.2], "range": [0.2, 0.8, 1.2], "range_without_RPBE": [0.0, 0.0, 0.0]}}}, "in_rev-vdW-DF2": {"apart": {"CH2NH*": "C to 1 Al and 2 Ti; H to 1 Ti; N to 1 Al and 1 Ti", "CHNH*": "C to 1 Al and 2 Ti; H to 1 Ti; N to 1 Al and 1 Ti", "H*": "H to 1 Al and 2 Ti"}, "along_the_path": {"before": {"eV_against_the_top_on_the_structures_mesh": -0.16, "parting_C1–H2_Å": 1.1, "bonded": "C to 1 Al and 1 Ti; N to 1 Al and 1 Ti"}, "top": {"eV_against_the_top_on_the_structures_mesh": 0.0, "parting_C1–H2_Å": 1.45, "bonded": "C to 1 Al and 1 Ti; H to 1 Ti; N to 1 Al and 1 Ti"}, "after": {"eV_against_the_top_on_the_structures_mesh": -0.23, "parting_C1–H2_Å": 2.2, "bonded": "C to 1 Al and 1 Ti; H to 1 Al and 2 Ti; N to 1 Al and 1 Ti"}}, "at_the_top": {"bonds_to_the_slab_Å": {"C1–Al(s)": [1.99], "C1–Ti(s)": [2.42], "H2–Ti(s)": [1.9], "N4–Al(s)": [1.89], "N4–Ti(s)": [2.32]}, "own_bonds_Å": {"C1–H3": 1.1, "C1–N4": 1.41, "N4–H5": 1.03}, "bader_charge_e": -1.87, "bader_charges_e": {"C1": -0.38, "H2": -0.43, "H3": 0.04, "N4": -1.46, "H5": 0.35}, "work_function_eV": {"clean": 4.29, "with_it": 4.01}, "d_band_centre_of_the_bonded_atoms_when_clean_eV": 1.13, "largest_move_of_a_slab_atom_Å": 0.53, "wavenumbers_cm-1": "678i 242 257 386 461 538 664 711 1056 1084 1138 1284 1429 2971 3326", "structure_Å": "C1 0.00 0.00 1.08; H2 1.09 0.55 0.30; H3 0.50 0.42 1.96; N4 0.00 -1.41 0.99; H5 0.70 -1.91 1.54; Ti(s) 0.82 -0.73 -1.08; Al(s) -1.61 0.78 0.21; Al(s) -1.49 -2.20 0.14"}}, "notes": ["No barrier was sought between the gas and its adsorbed state."], "run_times": ["a search for a fragment's poses with the learned potential PET-MAD (89 atoms): 153 s on 16 vCPUs (AMD EPYC).", "a search for a step's saddles with the learned potential PET-MAD (89 atoms): 952 s on 16 vCPUs (AMD EPYC).", "rev-vdW-DF2 search for a saddle and its ends in our DFT code, with the learned potential PET-MAD choosing the steps, 2 runs (89 atoms): 326 to 1,066 s each on 16 vCPUs (AMD EPYC, Intel Xeon).", "rev-vdW-DF2 relaxation of a slab in our DFT code (84 atoms): 24 s on 16 vCPUs (AMD EPYC).", "rev-vdW-DF2 single point on a slab in our DFT code, with a search for lower electronic states, 3 runs (84 to 89 atoms): 22 to 422 s each on 16 vCPUs (AMD EPYC, Intel Xeon).", "r²SCAN+rVV10 single point on a slab in our DFT code, with a search for lower electronic states, 2 runs (84 to 89 atoms): 85 to 139 s each on 16 vCPUs (AMD EPYC).", "optB88-vdW single point on a slab in our DFT code, with a search for lower electronic states, 2 runs (84 to 89 atoms): 35 to 49 s each on 16 vCPUs (AMD EPYC).", "RPBE single point on a slab in our DFT code, with a search for lower electronic states, 2 runs (84 to 89 atoms): 26 to 36 s each on 16 vCPUs (AMD EPYC).", "searches for saddles and their ends with a learned potential, and not DFT (89 atoms): 24 s on one shared H100.", "rev-vdW-DF2 force constants of an adsorbate by finite differences in our DFT code (89 atoms): 426 s on 16 vCPUs (AMD EPYC)."]}